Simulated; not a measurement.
{"formula": "Ti5MoIn2", "space_group": "I4/mmm", "property": "Bader charges", "method": {"name": "r²SCAN, with Bader's analysis of the density", "program": "our DFT code", "known_error": "In our tests on over 100 crystals, our DFT code's and VASP's mean charges of an element differed by 0.01 e in the median, and by about 0.3 e at most, in perchlorates, where our DFT code's match a calculation with all the electrons."}, "notes": ["Sites are numbered by element in the order of the structure's list, and are given only where an element's atoms differ by 0.05 e or more.", "A Bader charge is not an oxidation state: in a salt it's usually smaller, and in an alloy it also counts how the atoms share the space.", "Our own script averages the atoms' charges, and gives any maximum of the density on a bond between two like atoms of a non-metal or metalloid to those atoms.", "Electrons between the atoms, as in an electride, count as an atom's unless the density has a maximum there.", "The remaining notes are on the crystal's structure and ground state.", "r²SCAN can give a metal moments that are too large, or that the real one lacks, and can choose the wrong order."], "values": {"mean_charges_e": {"Ti": 0.8, "Mo": -1.95, "In": -1.01}, "charges_of_unlike_sites_e": {"Ti1": 0.55, "Ti2": 0.86}, "mean_basin_volumes_Å3": {"Ti": 13.2, "Mo": 26.2, "In": 25.0}}, "structure": {"cell": {"a": 4.698, "c": 12.886}, "sites": [["Ti", "2a", 0, 0, 0], ["Ti", "8g", 0, 0.5, 0.1127], ["Mo", "2b", 0, 0, 0.5], ["In", "4e", 0, 0, 0.2506]], "relaxed_in": "r²SCAN", "starting_structure": "a calculated one from the Alexandria database"}, "ground_state": {"method": "r²SCAN", "program": "our DFT code", "energy_above_hull_meV_per_atom": 22, "magnetic_order": "antiferromagnetic"}, "run_times": {"this_property": ["Our DFT code, r²SCAN single point with Bader charges (16 atoms, 320 k-points, spin-polarised): 52 s on 16 vCPUs (AMD EPYC)."]}}